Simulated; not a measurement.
{"formula": "Ba2Zn7F18", "space_group": "P-1", "property": "phonon spectrum", "method": {"name": "harmonic phonons by finite displacements in r²SCAN", "program": "The DFT code for the forces and phonopy 4.13 for the interpolation, with our own scripts for the force constants and sums", "known_error": "In our tests of r²SCAN on insulators without moments, the highest optical frequency at Γ, without any longitudinal shift, was typically 1.3% from the measured one (91 crystals) and the entropy at 298 K 1.2% (62), with nine in ten within about 6 and 4%, but one soft polar mode was 30% too low."}, "notes": ["The force constants are from frozen waves at 8 distinct wavevectors, on a superlattice that is at least 14 Å across.", "The LO–TO splitting is from Born charges and ε∞ found by perturbation theory with r²SCAN.", "The optical frequencies at Γ are without the shift of the longitudinal modes.", "The sums over the modes are given whether or not the crystal survives to each temperature, and leave out anharmonicity and thermal expansion.", "An instability between the calculated wavevectors could be missed, as could a weak one to a uniform strain.", "The Debye temperature is that of a Debye spectrum with the same mean frequency, and can lie far from the usual one, which rests on the sound waves.", "The dispersion's lines are in the reciprocal axes of the conventional cell, and run from Γ up to the wave that doubles the primitive cell. A point with * is interpolated, which is least sure for the lowest branches, and can make a real mode imaginary. At ζ = 0 the longitudinal modes have their shift for that direction.", "Wavevectors q are in the reciprocal axes of the conventional cell.", "The remaining notes are on the crystal's structure and ground state.", "The gap of a halide in r²SCAN is typically 25 to 35% too narrow, by our tests."], "structure": {"cell": {"a": 7.015, "b": 7.298, "c": 7.484, "alpha": 94.25, "beta": 92.98, "gamma": 116.28}, "sites": [["Ba", "2i", 0.3152, 0.689, 0.1316], ["Zn", "1a", 0, 0, 0], ["Zn", "2i", 0.1792, 0.3804, 0.6941], ["Zn", "2i", 0.1913, 0.8717, 0.6794], ["Zn", "2i", 0.391, 0.2693, 0.3773], ["F", "2i", 0.0803, 0.283, 0.9299], ["F", "2i", 0.0925, 0.126, 0.263], ["F", "2i", 0.101, 0.6048, 0.7832], ["F", "2i", 0.1107, 0.7736, 0.4244], ["F", "2i", 0.2835, 0.0093, 0.9442], ["F", "2i", 0.2994, 0.1769, 0.6227], ["F", "2i", 0.3194, 0.5119, 0.4726], ["F", "2i", 0.4797, 0.561, 0.8233], ["F", "2i", 0.4982, 0.9264, 0.6838]], "relaxed_in": "r²SCAN", "starting_structure": "a measured one from the Crystallography Open Database"}, "values": {"has_imaginary_modes": false, "highest_frequency_cm-1": 527, "optical_frequencies_at_gamma_cm-1": [70, 70, 77, 86, 88, 92, 93, 100, 103, 104, 114, 117, 120, 125, 136, 138, 139, 143, 145, 146, 154, 155, 156, 160, 168, 169, 173, 181, 182, 184, 186, 192, 200, 201, 212, 212, 221, 223, 232, 232, 239, 241, 245, 252, 255, 269, 270, 279, 287, 294, 296, 298, 302, 310, 317, 318, 324, 326, 335, 340, 346, 348, 360, 362, 375, 382, 384, 393, 404, 412, 418, 427, 450, 465, 473, 483, 501, 516], "highest_longitudinal_frequency_at_gamma_cm-1": 525, "frequencies_at_zone_boundary_cm-1": {"q = (0, 0, 1/2)": [49, 53, 54, 55, 77, 78, 82, 87, 92, 93, 100, 102, 103, 117, 120, 124, 125, 128, 130, 133, 139, 142, 148, 149, 154, 160, 163, 169, 169, 176, 178, 180, 184, 189, 200, 207, 211, 216, 221, 225, 228, 230, 232, 234, 235, 244, 249, 268, 270, 271, 284, 292, 293, 295, 297, 301, 309, 315, 324, 325, 330, 336, 339, 341, 359, 365, 378, 379, 389, 391, 401, 408, 416, 429, 437, 446, 467, 473, 495, 511, 518], "q = (1/2, 0, 0)": [50, 56, 64, 65, 76, 79, 81, 84, 94, 98, 100, 105, 108, 110, 119, 125, 126, 130, 134, 138, 143, 143, 148, 150, 152, 154, 158, 162, 169, 173, 178, 185, 185, 190, 195, 207, 207, 212, 217, 220, 222, 225, 232, 234, 241, 252, 259, 264, 267, 274, 276, 283, 289, 298, 300, 308, 310, 316, 324, 324, 331, 336, 340, 348, 360, 364, 375, 381, 388, 394, 398, 398, 411, 427, 442, 457, 473, 483, 488, 508, 514], "q = (0, 1/2, 0)": [56, 59, 60, 64, 71, 77, 81, 89, 97, 100, 100, 102, 103, 105, 110, 122, 126, 131, 133, 136, 141, 146, 147, 151, 155, 159, 165, 174, 175, 178, 182, 185, 188, 191, 194, 202, 204, 211, 216, 225, 228, 231, 236, 236, 249, 250, 252, 256, 264, 265, 282, 290, 294, 301, 302, 311, 316, 318, 322, 327, 338, 341, 343, 344, 349, 356, 370, 370, 382, 386, 388, 410, 416, 427, 449, 453, 468, 474, 485, 506, 527], "q = (1/2, 1/2, 0)": [58, 58, 62, 64, 70, 78, 86, 88, 93, 101, 103, 105, 108, 114, 117, 122, 126, 132, 134, 135, 143, 144, 146, 151, 159, 160, 164, 173, 175, 178, 180, 185, 188, 190, 190, 195, 202, 214, 219, 222, 225, 234, 239, 244, 244, 246, 257, 259, 260, 263, 268, 277, 280, 298, 303, 306, 306, 314, 322, 327, 339, 342, 346, 351, 362, 363, 368, 371, 381, 384, 386, 401, 408, 432, 458, 460, 467, 485, 501, 504, 514], "q = (0, 1/2, 1/2)": [60, 61, 62, 68, 71, 76, 78, 89, 90, 91, 95, 98, 112, 116, 118, 122, 130, 131, 137, 138, 142, 143, 147, 151, 156, 159, 161, 167, 171, 178, 182, 183, 185, 195, 205, 207, 212, 212, 220, 221, 224, 229, 238, 240, 240, 245, 256, 256, 262, 268, 278, 278, 279, 296, 299, 302, 318, 321, 325, 326, 333, 337, 348, 354, 354, 362, 362, 374, 388, 396, 398, 399, 413, 428, 433, 462, 464, 483, 493, 507, 517], "q = (1/2, 0, 1/2)": [62, 63, 64, 66, 70, 74, 74, 79, 86, 88, 97, 102, 110, 121, 127, 129, 129, 137, 138, 141, 142, 146, 148, 151, 155, 156, 158, 162, 168, 173, 175, 183, 187, 193, 198, 201, 202, 208, 216, 219, 225, 229, 231, 236, 242, 249, 252, 258, 267, 270, 278, 281, 285, 294, 297, 304, 304, 317, 321, 324, 331, 341, 343, 357, 360, 364, 373, 376, 390, 391, 402, 407, 407, 429, 444, 458, 482, 482, 495, 498, 509], "q = (1/2, 1/2, 1/2)": [63, 65, 70, 72, 72, 77, 78, 87, 89, 96, 102, 103, 113, 114, 115, 122, 127, 136, 136, 137, 144, 148, 148, 153, 154, 159, 161, 166, 168, 177, 179, 181, 187, 190, 198, 200, 207, 210, 217, 222, 231, 233, 234, 239, 241, 247, 258, 262, 263, 263, 270, 275, 285, 291, 300, 303, 306, 314, 314, 321, 331, 334, 352, 354, 358, 371, 372, 377, 382, 391, 392, 395, 415, 429, 432, 472, 473, 483, 502, 507, 511]}, "dispersion_cm-1": {"(ζ, 0, 0)": {"ζ = 0": [0, 0, 0, 70, 70, 79, 87, 88, 92, 95, 100, 103, 107, 117, 117, 121, 125, 136, 138, 141, 143, 146, 146, 155, 155, 159, 161, 168, 169, 173, 182, 184, 185, 191, 192, 200, 202, 212, 217, 221, 223, 232, 239, 241, 245, 247, 252, 255, 270, 270, 285, 287, 295, 298, 300, 310, 315, 317, 321, 324, 327, 335, 346, 346, 360, 362, 373, 382, 384, 386, 402, 404, 413, 418, 447, 465, 468, 473, 484, 511, 516], "ζ = 1/4*": [30, 33, 61, 68, 71, 78, 84, 85, 90, 97, 100, 102, 107, 111, 119, 124, 125, 133, 138, 139, 142, 146, 148, 152, 154, 157, 158, 161, 171, 176, 181, 182, 191, 192, 193, 200, 206, 211, 215, 218, 227, 229, 233, 241, 242, 250, 258, 261, 265, 271, 275, 289, 294, 295, 300, 305, 311, 319, 321, 326, 331, 338, 342, 349, 354, 366, 372, 381, 386, 392, 400, 401, 410, 424, 444, 460, 472, 477, 487, 510, 515], "ζ = 1/2": [50, 56, 64, 65, 76, 79, 81, 84, 94, 98, 100, 105, 108, 110, 119, 125, 126, 130, 134, 138, 143, 143, 148, 150, 152, 154, 158, 162, 169, 173, 178, 185, 185, 190, 195, 207, 207, 212, 217, 220, 222, 225, 232, 234, 241, 252, 259, 264, 267, 274, 276, 283, 289, 298, 300, 308, 310, 316, 324, 324, 331, 336, 340, 348, 360, 364, 375, 381, 388, 394, 398, 398, 411, 427, 442, 457, 473, 483, 488, 508, 514]}, "(0, ζ, 0)": {"ζ = 0": [0, 0, 0, 70, 70, 82, 87, 88, 92, 94, 100, 103, 105, 114, 117, 123, 125, 136, 138, 143, 143, 146, 147, 155, 155, 160, 168, 168, 172, 173, 181, 182, 184, 186, 193, 200, 210, 212, 212, 221, 223, 232, 239, 240, 245, 246, 252, 255, 270, 272, 284, 287, 295, 298, 301, 310, 317, 318, 324, 324, 335, 340, 342, 346, 353, 360, 367, 378, 382, 384, 404, 412, 418, 422, 450, 451, 465, 473, 485, 515, 516], "ζ = 1/4*": [32, 32, 58, 68, 74, 80, 84, 86, 91, 95, 99, 102, 107, 108, 115, 124, 127, 128, 132, 139, 146, 147, 148, 153, 154, 160, 166, 168, 175, 179, 181, 181, 187, 190, 193, 203, 207, 211, 218, 223, 225, 228, 236, 239, 240, 248, 254, 260, 266, 271, 283, 290, 296, 298, 306, 307, 315, 318, 323, 325, 332, 341, 343, 346, 354, 356, 369, 373, 385, 386, 394, 412, 416, 425, 450, 452, 466, 474, 485, 508, 524], "ζ = 1/2": [56, 59, 60, 64, 71, 77, 81, 89, 97, 100, 100, 102, 103, 105, 110, 122, 126, 131, 133, 136, 141, 146, 147, 151, 155, 159, 165, 174, 175, 178, 182, 185, 188, 191, 194, 202, 204, 211, 216, 225, 228, 231, 236, 236, 249, 250, 252, 256, 264, 265, 282, 290, 294, 301, 302, 311, 316, 318, 322, 327, 338, 341, 343, 344, 349, 356, 370, 370, 382, 386, 388, 410, 416, 427, 449, 453, 468, 474, 485, 506, 527]}, "(0, 0, ζ)": {"ζ = 0": [0, 0, 0, 70, 70, 79, 88, 88, 92, 97, 100, 103, 106, 117, 117, 124, 125, 137, 138, 139, 143, 146, 148, 155, 155, 160, 161, 168, 170, 173, 181, 182, 184, 186, 192, 200, 201, 212, 215, 221, 224, 232, 234, 239, 243, 245, 255, 259, 270, 274, 285, 287, 296, 298, 301, 310, 314, 317, 324, 324, 335, 338, 346, 348, 352, 360, 369, 382, 383, 384, 402, 404, 418, 425, 439, 459, 465, 473, 484, 516, 519], "ζ = 1/4*": [27, 29, 49, 67, 69, 78, 84, 86, 88, 96, 98, 102, 115, 116, 118, 121, 128, 132, 136, 137, 141, 145, 146, 152, 154, 159, 164, 168, 171, 172, 174, 181, 186, 188, 199, 203, 208, 211, 216, 223, 227, 231, 232, 240, 241, 243, 251, 261, 269, 274, 287, 288, 294, 296, 301, 304, 313, 315, 324, 325, 334, 336, 338, 344, 356, 366, 372, 380, 386, 389, 402, 406, 417, 427, 438, 452, 467, 472, 490, 514, 519], "ζ = 1/2": [49, 53, 54, 55, 77, 78, 82, 87, 92, 93, 100, 102, 103, 117, 120, 124, 125, 128, 130, 133, 139, 142, 148, 149, 154, 160, 163, 169, 169, 176, 178, 180, 184, 189, 200, 207, 211, 216, 221, 225, 228, 230, 232, 234, 235, 244, 249, 268, 270, 271, 284, 292, 293, 295, 297, 301, 309, 315, 324, 325, 330, 336, 339, 341, 359, 365, 378, 379, 389, 391, 401, 408, 416, 429, 437, 446, 467, 473, 495, 511, 518]}}, "density_of_states": {"bin_width_cm-1": 40, "percent_of_modes": [1, 7, 11, 14, 11, 11, 9, 9, 8, 8, 4, 4, 4, 0]}, "mean_frequency_cm-1": 242, "mean_frequency_by_element_cm-1": {"Ba": 89, "Zn": 193, "F": 278}, "debye_temperature_of_the_mean_frequency_K": 464, "widest_gap_cm-1": 0, "zero_point_energy_meV_per_atom": 45.0, "vibrational_free_energy_meV_per_atom": {"50 K": 45, "100 K": 42, "200 K": 29, "298 K": 6, "600 K": -105, "1000 K": -311}, "vibrational_entropy_J_per_K_mol_atoms": {"50 K": 2.2, "100 K": 7.6, "200 K": 18.3, "298 K": 26.5, "600 K": 42.8, "1000 K": 55.2}, "isochoric_heat_capacity_J_per_K_mol_atoms": {"50 K": 4.6, "100 K": 11.5, "200 K": 19.1, "298 K": 21.9, "600 K": 24.1, "1000 K": 24.6}, "isochoric_specific_heat_at_298_K_J_per_g_K": 0.549, "mean_on_site_force_constant_N_per_m": {"Ba": 79, "Zn": 185, "F": 102}, "rms_displacement_along_one_axis_at_298_K_Å": {"Ba": 0.1, "Zn": 0.09, "F": 0.109}, "rms_displacement_along_one_axis_at_0_K_Å": {"Ba": 0.04, "Zn": 0.043, "F": 0.064}, "rms_displacement_by_axis_at_298_K_Å": {"Ba": {"a": 0.096, "b": 0.102, "c": 0.105}, "Zn": {"a": 0.089, "b": 0.09, "c": 0.09}, "F": {"a": 0.108, "b": 0.11, "c": 0.109}}}, "ground_state": {"method": "r²SCAN", "program": "dft", "energy_above_hull_meV_per_atom": 0, "magnetic_order": "none"}, "notes_on_the_results": {"notes": ["The zone's boundary is listed only where a wave doubles the cell. The softest mode there has 40% of its kinetic energy on Ba, 39% on Zn and 21% on F, and moves the atoms mostly along b.", "The spectrum has no gap wider than 6 cm⁻¹."]}, "run_times": {"this_property": ["r²SCAN single point, 383 runs: from 13 s (27 atoms, 4×4×4 k-mesh) to 53 s (54 atoms, 32 k-points) on 16 vCPUs (AMD EPYC), summing to 3.2 h.", "r²SCAN DFPT permittivity and Born charges with their ground state (27 atoms, 36 k-points, further k-points of its own for the field's response): 30 s on 16 vCPUs (AMD EPYC).", "phonopy, phonon spectrum and thermal properties from given force constants (27 atoms): 46 s on 4 vCPUs (Intel Xeon).", "phonopy, phonon density of states from given force constants (27 atoms): 17 s on 4 vCPUs (Intel Xeon).", "phonopy, phonon dispersion from given force constants (27 atoms): 3 s on 4 vCPUs (Intel Xeon).", "Together these used 51 vCPU-hours."]}}